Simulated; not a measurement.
{"formula": "Ca2RuP4", "space_group": "P2_1/c", "property": "spin–orbit splittings at the band edges", "method": {"name": "r²SCAN with spin–orbit coupling", "program": "dft", "known_error": "In our tests on 11 semiconductors with no atom heavier than tellurium, r²SCAN's split-off energies were typically 5% under the measured ones (in Carrier and Wei, arXiv:cond-mat/0403409), while its gaps are usually too narrow, and its spin splittings have had only one test against measurement (Sakano et al., arXiv:1205.3005)."}, "notes": ["The bands, and so the gap, were made self-consistent with spin–orbit coupling, with no atom moved.", "The crystal has an inversion, which with time reversal keeps every level twofold, so no band's spins are split.", "Coordinates of k are in the reciprocal axes of the conventional cell."], "caution": "The crystal's structure or ground state is in some doubt; see the notes after the results.", "values": {"r²SCAN_gap_without_the_coupling_eV": 0.34, "r²SCAN_gap_with_the_coupling_eV": 0.34, "valence_top_at": "zone-boundary point k = (0.5, 0, 0)", "conduction_bottom_at": "near k = (0.29, 0, −0.25)", "valence_spin_splitting_meV": 0, "valence_spin_splitting_coefficient_α_eV_Å": 0, "conduction_spin_splitting_meV": 0, "conduction_spin_splitting_coefficient_α_eV_Å": 0}, "structure": {"cell": {"a": 7.577, "b": 5.975, "c": 5.977, "beta": 91.72}, "sites": [["Ca", "4e", 0.3266, 0.0057, 0.7306], ["Ru", "2a", 0, 0, 0], ["P", "4e", 0.0394, 0.634, 0.8693], ["P", "4e", 0.2868, 0.5049, 0.7314]], "relaxed_in": "r²SCAN", "starting_structure": "a calculated one from the Alexandria database"}, "ground_state": {"method": "r²SCAN", "program": "dft", "energy_above_hull_meV_per_atom": 67, "magnetic_order": "none"}, "notes_on_the_results": {"notes": ["Without the coupling, neither edge is a threefold level that lies clear of the other bands, so no split-off energy is given.", "The remaining notes are on the crystal's structure and ground state.", "In r²SCAN, a gap as narrow as this crystal's is often half the real one, or less."]}, "run_times": {"this_property": ["r²SCAN+SOC single point with band energies (14 atoms, 60 k-points, with a search for the band edges over many further k-points): 12 s on 16 vCPUs (AMD EPYC)."]}}